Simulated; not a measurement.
{"formula": "Ga2Ti2O7", "space_group": "P2_1/c", "property": "Seebeck coefficient against doping and temperature", "of": {"carriers": "electrons"}, "method": {"name": "Boltzmann equation at a constant relaxation time, on HSE06's bands with spin–orbit coupling, as our own script fitted them to its levels and r²SCAN's", "program": "The DFT code and BoltzTraP2 26.3.1", "known_error": "In our only tests with gaps over 1 eV in r²SCAN, on three oxides and TiCoSb, whose gaps reach 2.2 eV, it fell short of all 14 measured coefficients, typically by a third. Our checks add no k-points between the lines that a note describes, so a value can occasionally be off by several times what they show, above all where many bands cross near an edge, as in a supercell."}, "notes": ["Each mass is that of one parabolic band with as many electrons and the same conductivity or Seebeck coefficient.", "The values without an axis are for grains of all orientations side by side. In so low a symmetry the axes are the conductivity's principal ones, which are found anew at each doping and temperature.", "While one sign of carrier conducts, the coefficient depends on how the relaxation time changes with energy, and not on its length. The second set of values has scattering in proportion to the density of states, which in doped crystals missed measurements by more, nearly always falling short, and sometimes had the wrong sign.", "Doping only moves the Fermi level in the static crystal's bands, which is crude at 10²¹ per cm³. Phonon drag and polarons are left out, and whether the crystal can be so doped or so heated isn't calculated.", "The remaining notes are on the crystal's structure and ground state.", "In a wide-gap oxide of Ti, V, Nb, Ta, Mo or W, the gap in r²SCAN is typically 0 to 15% below the measured edge of absorption, by our tests."], "caution": "Some of these results are doubtful; see the notes after them.", "structure": {"cell": {"a": 5.208, "b": 9.813, "c": 5.453, "beta": 98.59}, "sites": [["Ga", "4e", 0.3328, 0.187, 0.6557], ["Ti", "4e", 0.1673, 0.6167, 0.3273], ["O", "2a", 0, 0, 0], ["O", "4e", 0.0962, 0.2239, 0.3457], ["O", "4e", 0.3093, 0.001, 0.647], ["O", "4e", 0.431, 0.7172, 0.5244]], "relaxed_in": "r²SCAN", "starting_structure": "a calculated one from the Alexandria database"}, "values": {"net_doping_per_cm3": [1e+18, 1e+19, 1e+20, 1e+21], "seebeck_coefficient_microvolt_per_K": {"300 K": [-723, -525, -328, -144], "600 K": [-789, -591, -392, -195], "900 K": [-814, -616, -417, -217]}, "seebeck_coefficient_with_scattering_by_density_of_states_microvolt_per_K": {"300 K": [-670, -472, -277, -105], "600 K": [-756, -558, -360, -169], "900 K": [-797, -599, -401, -205]}, "seebeck_coefficient_by_axis_microvolt_per_K": {"best conducting": {"300 K": [-723, -525, -328, -145], "600 K": [-790, -591, -393, -196], "900 K": [-814, -616, -417, -217]}, "second": {"300 K": [-725, -527, -330, -143], "600 K": [-789, -591, -392, -196], "900 K": [-813, -614, -416, -216]}, "third": {"300 K": [-717, -519, -323, -144], "600 K": [-788, -589, -391, -194], "900 K": [-818, -619, -421, -222]}}, "conductivity_over_relaxation_time_1e18_per_ohm_m_s": {"300 K": [0.0072, 0.072, 0.71, 6.4], "600 K": [0.0054, 0.054, 0.53, 4.9], "900 K": [0.0042, 0.042, 0.41, 3.9]}, "conductivity_over_relaxation_time_by_axis_1e18_per_ohm_m_s": {"best conducting": {"300 K": [0.0096, 0.095, 0.94, 8.5], "600 K": [0.0071, 0.071, 0.71, 6.6], "900 K": [0.0055, 0.055, 0.55, 5.1]}, "second": {"300 K": [0.0095, 0.094, 0.94, 8.5], "600 K": [0.0071, 0.071, 0.71, 6.5], "900 K": [0.0055, 0.055, 0.55, 5.1]}, "third": {"300 K": [0.0026, 0.026, 0.25, 2.2], "600 K": [0.0019, 0.019, 0.19, 1.7], "900 K": [0.0015, 0.015, 0.14, 1.4]}}, "fermi_level_above_the_conduction_band_bottom_eV": {"300 K": [-0.16, -0.1, -0.04, 0.04], "600 K": [-0.37, -0.25, -0.13, 0.0], "900 K": [-0.6, -0.42, -0.24, -0.05]}, "conductivity_mass_in_electron_masses": {"300 K": [3.9, 3.9, 4.0, 4.4], "600 K": [5.2, 5.2, 5.3, 5.7], "900 K": [6.8, 6.8, 6.8, 7.3]}, "seebeck_mass_in_electron_masses": {"300 K": [5.9, 5.9, 5.9, 5.8], "600 K": [4.9, 4.9, 4.9, 4.6], "900 K": [4.0, 4.0, 4.0, 3.7]}, "highest_power_factor_over_relaxation_time_1e10_W_per_m_K2_s": {"300 K": 14, "600 K": 19, "900 K": 18}, "doping_at_that_power_factor_per_cm3": {"300 K": 8e+20, "600 K": 1e+21, "900 K": 1e+21}, "seebeck_coefficient_at_that_power_factor_microvolt_per_K": {"300 K": -164, "600 K": -195, "900 K": -217}, "gap_of_these_bands_eV": 5.02}, "ground_state": {"method": "r²SCAN", "program": "dft", "energy_above_hull_meV_per_atom": 97, "magnetic_order": "none"}, "notes_on_the_results": {"notes": ["The bands are r²SCAN's, corrected by a fit to HSE06's own levels at 39 k-points. Near the edges the fit misses a point that is left out of it by about 2 meV, on average.", "The bands have a gap of 5.02 eV, against a gap of 3.76 eV in r²SCAN with spin–orbit coupling.", "Within 0.3 eV of their bottom, the conduction bands have minima at a point near k = (0.22, 0, −0.36) (2 valleys) and at the zone-boundary point k = (0.5, 0.5, −0.5) (one valley, 0.20 eV higher). Here k is in the reciprocal axes of the conventional cell. Valleys with a barrier of under 15 meV between them count as one. Where two bands cross, the interpolation can make the crossing look like a valley.", "The sums count the calculated bands' states within 1.2 eV of the band edges, with BoltzTraP2's limit on the Fermi function's argument (fd._FD_XMAX) set to 60. For the second set, our script finds the mean squared velocity at each energy in bins of 0.005 meV, on up to eight randomly shifted k-meshes.", "BoltzTraP2 interpolated the bands from 567 k-points that symmetry leaves distinct, and misses further points near the edges by about 1 meV. The crystal's lattice planes lie up to 9.8 Å apart, so each k-point near a band edge was put on a line of 12 across the zone, at right angles to those planes. As a check, the sums were repeated with lines of half as many, and with a Fourier series that is smoother from one line to the next, each time with other random shifts. That changes the given tables of Seebeck coefficients and conductivities by 4% or less, with a coefficient's size taken as at least 86 μV/K and at most 500.", "The highest power factor is sought among the dopings of 10¹⁷ to 10²¹ per cm³ that give the coefficient the carriers' own sign, and leave the Fermi level within 0.5 eV of the gap. At 600 and 900 K it is still rising at one of those limits."]}, "run_times": {"this_property": ["r²SCAN+SOC single point with band energies, 6 runs (22 atoms, 40 k-points): from 16 s (bands at 9 k-points) to 42 s (bands at 67 k-points) on 16 vCPUs (AMD EPYC), summing to 2.9 min.", "Gaussian-process model of a hybrid's correction to the bands, 3 runs: 2 to 3 s each on 4 vCPUs, summing to 7 s.", "HSE06+SOC single point with band energies, 4 runs (22 atoms, 20 k-points, light settings): from 81 s to 98 s (both of those: bands at 9 k-points) on 32 vCPUs (AMD EPYC), summing to 5.9 min.", "r²SCAN+SOC single point with band energies, 5 runs (22 atoms, 40 k-points): from 84 s (bands at 70 k-points) to 3.0 min (bands at 71 k-points) on 16 vCPUs (Intel Xeon), summing to 9.5 min.", "BoltzTraP2, band interpolation and Boltzmann transport, 3 runs (22 atoms, 19 bands): from 27 s to 30 s (both of those: 567 irreducible k-points) on 4 vCPUs (AMD EPYC), summing to 87 s.", "BoltzTraP2, band interpolation and search for valleys (22 atoms, 19 bands, 220 irreducible k-points): 3 s on 4 vCPUs (AMD EPYC).", "Together these used 6.6 vCPU-hours."]}}